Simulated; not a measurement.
{"formula": "PbGeTe2", "space_group": "R-3m", "property": "band gap", "method": {"name": "HSE06, without phonons or spin–orbit coupling, but for the values that name the coupling", "program": "dft", "known_error": "In our tests on 56 compounds of Tl, Pb or Bi, HSE06 without spin–orbit coupling missed the measured gap by 0.5 eV on average, and was usually too wide."}, "notes": ["The change that spin–orbit coupling makes to the gap is from HSE06 made self-consistent with it.", "The gap with the coupling is the one to compare with measurement.", "In our tests on 16 gaps under 4 eV, HSE06 with the coupling was 0.2 eV narrower than measured on average, and it can be 1 eV narrower in an ionic crystal.", "Coordinates of k are in the reciprocal axes of the conventional cell.", "The remaining notes are on the crystal's structure and ground state.", "The ground state's two gaps alone don't show whether spin–orbit coupling has inverted the bands."], "caution": "Some of these results are doubtful; see the notes after them.", "structure": {"cell": {"a": 4.377, "c": 21.758}, "sites": [["Pb", "3a", 0, 0, 0], ["Ge", "3b", 0, 0, 0.5], ["Te", "6c", 0, 0, 0.2415]], "relaxed_in": "r²SCAN+rVV10", "starting_structure": "a calculated one from the Alexandria database"}, "values": {"band_gap_eV": 0.91, "gap_type": "indirect", "valence_top_at": "Γ", "conduction_bottom_at": "zone-boundary point k = (0, 0.5, 1)", "least_direct_gap_eV": 0.95, "least_direct_gap_at": "zone-boundary point k = (0, 0.5, 1)", "band_gap_with_spin_orbit_eV": 0.27, "least_direct_gap_with_spin_orbit_eV": 0.32}, "ground_state": {"method": "r²SCAN+rVV10", "program": "dft", "energy_above_hull_meV_per_atom": 50, "band_gap_eV": 0.72, "band_gap_with_spin_orbit_eV": 0.11, "magnetic_order": "none"}, "notes_on_the_results": {"notes": ["In so narrow a gap the coupling may have inverted the bands, which this calculation doesn't check."]}, "run_times": {"this_property": ["HSE06 single point with band energies, 2 runs (4 atoms, 108 k-points): 10 s (bands at 1 k-point) and 19 s (bands at 5 k-points) on 16 vCPUs (Intel Xeon).", "HSE06+SOC single point (4 atoms, 108 k-points): 28 s on 16 vCPUs (AMD EPYC).", "HSE06+SOC single point with band energies, 5 runs (4 atoms, 108 k-points): from 1.8 min (bands at 11 k-points) to 3.1 min (bands at 5 k-points) on 16 vCPUs (Intel Xeon), summing to 12 min.", "Together these used 3.4 vCPU-hours."]}}